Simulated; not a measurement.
{"formula": "SrMg2Sb2", "space_group": "P-3m1", "property": "spin–orbit splittings at the band edges", "method": {"name": "r²SCAN with spin–orbit coupling", "program": "dft", "known_error": "In our tests on 11 semiconductors with no atom heavier than tellurium, r²SCAN's split-off energies were typically 5% under the measured ones (in Carrier and Wei, arXiv:cond-mat/0403409), while its gaps are usually too narrow, and its spin splittings have had only one test against measurement (Sakano et al., arXiv:1205.3005)."}, "notes": ["The bands, and so the gap, were made self-consistent with spin–orbit coupling, with no atom moved.", "The crystal has an inversion, which with time reversal keeps every level twofold, so no band's spins are split.", "The remaining notes are on the crystal's structure and ground state.", "The gap in r²SCAN+rVV10 is typically 20 to 30% too narrow, by our tests.", "With spin–orbit coupling a gap in r²SCAN+rVV10 is usually too narrow, so it needn't be nearer the real one than the gap without."], "structure": {"cell": {"a": 4.709, "c": 7.818}, "sites": [["Sr", "1a", 0, 0, 0], ["Mg", "2d", "1/3", "2/3", 0.3723], ["Sb", "2d", "1/3", "2/3", 0.7429]], "relaxed_in": "r²SCAN+rVV10", "starting_structure": "a measured one from the Crystallography Open Database"}, "values": {"r²SCAN_gap_without_the_coupling_eV": 1.34, "r²SCAN_gap_with_the_coupling_eV": 1.13, "valence_top_at": "Γ", "conduction_bottom_at": "M", "valence_split_off_energy_eV": 0.65, "valence_spin_splitting_meV": 0, "valence_spin_splitting_coefficient_α_eV_Å": 0, "conduction_spin_splitting_meV": 0, "conduction_spin_splitting_coefficient_α_eV_Å": 0}, "ground_state": {"method": "r²SCAN+rVV10", "program": "dft", "energy_above_hull_meV_per_atom": 0, "magnetic_order": "none"}, "notes_on_the_results": {"notes": ["Without the coupling, the valence edge at Γ has three levels within 8.3 meV. With it, the second pair of levels there lies 6.0 meV lower than the first, and the third 653 meV lower. That fits one threefold level which the crystal field has split, with a split-off energy of 650 meV, though the levels' orbitals weren't examined.", "Without the coupling, the conduction edge isn't a threefold level that lies clear of the other bands, so it gets no split-off energy."]}, "run_times": {"this_property": ["r²SCAN single point, 2 runs (5 atoms): 3 s (75 k-points) and 7 s (288 k-points) on 4 vCPUs (AMD EPYC).", "r²SCAN single point with band energies, 2 runs (5 atoms, 75 k-points): 4 s (bands at 68 k-points) and 6 s (bands at 22 k-points) on 4 vCPUs.", "r²SCAN+SOC single point with band energies (5 atoms, 75 k-points, with a search for the band edges): 45 s on 16 vCPUs (AMD EPYC).", "Together these used 13 vCPU-minutes."]}}